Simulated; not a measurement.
{"formula": "SrLa3Pd8", "space_group": "R3m", "property": "electric field gradients and quadrupole couplings", "method": {"name": "r²SCAN", "program": "our DFT code", "known_error": "In our tests on 74 crystals, 83 quadrupole couplings of various elements lay typically 10% from the measured ones, and within 25% four times in five, though small ones can be far off."}, "notes": ["The gradients are for atoms at rest. Vzz is the tensor's principal value of largest size. A coupling is the size of eQVzz/h, for the isotope's tabulated quadrupole moment Q (Stone, IAEA, INDC(NDS)-0833, 2021). A site's number counts its element's sites in the structure's order."], "caution": "Some of these results are doubtful; see the notes after them.", "structure": {"cell": {"a": 5.542, "c": 27.108}, "sites": [["Sr", "3a", 0, 0, 0], ["La", "3a", 0, 0, 0.1244], ["La", "3a", 0, 0, 0.501], ["La", "3a", 0, 0, 0.627], ["Pd", "3a", 0, 0, 0.3132], ["Pd", "3a", 0, 0, 0.8131], ["Pd", "9b", 0.166, 0.834, 0.3972], ["Pd", "9b", 0.1673, 0.8327, 0.8956]], "relaxed_in": "r²SCAN", "starting_structure": "a guess, made by putting other elements into a known structure and scaling its cell"}, "values": {"sites": {"Sr": {"Vzz_1e21_V_per_m2": -0.15, "asymmetry": 0.0, "isotope": "87Sr", "quadrupole_coupling_size_MHz": 1.09, "highest_NQR_line_MHz": 0.181}, "La1": {"Vzz_1e21_V_per_m2": -0.9, "asymmetry": 0.0, "Vzz_axis": "along c (towards a neighbouring Sr)", "isotope": "139La", "quadrupole_coupling_size_MHz": 4.47, "highest_NQR_line_MHz": 0.957}, "La2": {"Vzz_1e21_V_per_m2": 0.15, "asymmetry": 0.0, "Vzz_axis": "along c (towards a neighbouring La)", "isotope": "139La", "quadrupole_coupling_size_MHz": 0.725, "highest_NQR_line_MHz": 0.155}, "La3": {"Vzz_1e21_V_per_m2": 0.7, "asymmetry": 0.0, "Vzz_axis": "along c (towards a neighbouring La)", "isotope": "139La", "quadrupole_coupling_size_MHz": 3.49, "highest_NQR_line_MHz": 0.748}, "Pd1": {"Vzz_1e21_V_per_m2": -11.5, "asymmetry": 0.0, "isotope": "105Pd", "quadrupole_coupling_size_MHz": 184, "highest_NQR_line_MHz": 55.3}, "Pd2": {"Vzz_1e21_V_per_m2": -12.3, "asymmetry": 0.0, "isotope": "105Pd", "quadrupole_coupling_size_MHz": 196, "highest_NQR_line_MHz": 58.9}, "Pd3": {"Vzz_1e21_V_per_m2": -12.1, "asymmetry": 0.13, "isotope": "105Pd", "quadrupole_coupling_size_MHz": 193, "highest_NQR_line_MHz": 57.6}, "Pd4": {"Vzz_1e21_V_per_m2": -11.8, "asymmetry": 0.1, "isotope": "105Pd", "quadrupole_coupling_size_MHz": 188, "highest_NQR_line_MHz": 56.3}}}, "ground_state": {"method": "r²SCAN", "program": "our DFT code", "energy_above_hull_meV_per_atom": 36, "magnetic_order": "none"}, "notes_on_the_results": {"notes": ["At La1, a coarser mesh of k-points changes the gradient by 5%.", "At La2, a coarser mesh of k-points changes the gradient by 17%.", "The gradient at Pd1, Pd2, Pd3 and Pd4 is what is left of large parts that cancel. In our repeats of gradients over 0.3 × 10²¹ V/m² that passed our other checks, our DFT code's and VASP's sizes differed by over a quarter at 3 of 36 sites of Pd and 12 of 55 of Pt.", "At Sr, Pd1, Pd2, Pd3 and Pd4, a coarser mesh of k-points may change the gradient by up to a quarter, or by 0.04 × 10²¹ V/m² where it is small."]}, "run_times": {"this_property": ["Our DFT code, r²SCAN single point with electric field gradients (12 atoms, 864 k-points): 26 s on 16 vCPUs (Intel Xeon).", "Our DFT code, r²SCAN single point with electric field gradients (12 atoms, 392 k-points): 64 s on 4 vCPUs (Intel Xeon).", "Together these used 11 vCPU-minutes."]}}